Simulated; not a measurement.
{"formula": "MgCdSi2As4", "space_group": "I-4", "property": "point defect", "of": {"defect": "Al on Mg's site"}, "method": {"name": "HSE06 supercell at one k-point, with the atoms held where r²SCAN left them after a search in PBEsol, and corrected for its size", "program": "VASP 6.6.1, with our DFT code for the band gap and the permittivities, and pydefect 0.10.1 for the correction"}, "notes": ["Charges from +1 to −3 were calculated, in a supercell of 48 atoms whose images lie 10.8 Å apart. There, at one mean-value k-point, away from Γ, VASP relaxed 21 defect structures with PBEsol, and then, with r²SCAN, the best at each charge that the defect held. A relaxation stops, often at its first step in the second functional, once it is predicted to gain under 4 meV more in the first or 8 meV in the second, and that gain is counted. One that runs out of steps may have up to 50 meV left. The size correction (after Kumagai and Oba) uses a static permittivity of 12.0 to 12.3 by axis.", "Only the nearest neighbours are listed, so longer bonds may be left out.", "A shallow level's depth isn't the hybrid's own, since the model takes its mass and permittivity from the study in r²SCAN.", "The remaining notes are on the crystal's structure and ground state.", "The gap in r²SCAN is typically 20 to 30% too narrow, by our tests."], "values": {"host_band_gap_eV": 1.88, "stable_charges": [1, 0], "transition_levels": [{"charges": "+1/0", "above_valence_band_eV": 1.86, "below_conduction_band_eV": 0.03, "kind": "shallow donor"}]}, "structure": {"cell": {"a": 5.913, "c": 10.823}, "sites": [["Mg", "2a", 0, 0, 0], ["Cd", "2c", 0, 0.5, 0.25], ["Si", "2b", 0, 0, 0.5], ["Si", "2d", 0, 0.5, 0.75], ["As", "8g", 0.2114, 0.2535, 0.6229]], "relaxed_in": "r²SCAN", "starting_structure": "a calculated one from the Open Quantum Materials Database"}, "ground_state": {"method": "r²SCAN", "program": "our DFT code", "energy_above_hull_meV_per_atom": 0, "magnetic_order": "none"}, "notes_on_the_results": {"notes": ["VASP then ran HSE06 on three of the defect's structures and on the perfect cell, with the atoms held. Those are the states that were stable in r²SCAN or might become so, and the hybrid hasn't tested any other charge. The valence-band top is the perfect cell's highest level, moved by r²SCAN's step from its k-point to the true top, and the gap of 1.9 eV is HSE06's by our DFT code.", "As the Fermi level rises through the gap, the defect's charge goes from +1 to 0. (+1/0) is shallow: no deeper state of its electron was found, and a hydrogen-like model with a calculated band mass of 0.28 free-electron masses binds it by roughly 0.026 eV. No negative state was found to be stable in the gap (though the crossing (+1/−1) lies only 0.24 eV inside the conduction band).", "Counting from the valence-band top, the study from r²SCAN's energies, in the same gap, has (+1/0) shallow, about 0.026 eV from the conduction-band bottom by a hydrogen-like model.", "At a charge of +1, it has 4 As at 2.52 Å, where Mg had 4 As at 2.61 Å."], "on_the_method": {"known_error": "Twenty donors' levels were 0.13 eV from measured ones on average, but the eight deeper than 0.1 eV were 0.3 off and the worst 1.2."}}, "run_times": {"this_property": ["Our DFT code, r²SCAN single point (8 atoms, 4×4×4 k-mesh): 8 s on 4 vCPUs (Intel Xeon 6975P-C).", "Our DFT code, HSE06 single point with band energies (8 atoms, 4×4×4 k-mesh, bands at 4 k-points): 51 s on 16 vCPUs (Intel Xeon).", "Our DFT code, r²SCAN single point with band energies (8 atoms, 5×5×5 k-mesh, bands at 4 k-points): 10 s on 4 vCPUs (Intel Xeon Platinum 8259CL).", "Our DFT code, r²SCAN DFPT Γ-point phonons, permittivity and Born charges with their ground state (8 atoms, 75 k-points, 7×7×7 k-mesh for the density and further k-points of its own for the field's response): 2.8 min on 4 vCPUs (Intel Xeon 6975P-C).", "pydefect, finite-size charge corrections, 24 runs: 2 to 4 s each on 4 vCPUs (AMD EPYC), summing to 72 s.", "Its runs, timed or not, include those on the perfect crystal, and the semilocal search for the defect's structures."]}}